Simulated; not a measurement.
{"formula": "Mg2In3TiS8", "space_group": "R-3m", "property": "infrared spectrum", "method": {"name": "r²SCAN, from the harmonic vibrations at Γ and the Born charges, with those charges from Berry phases, and with the electronic permittivity in HSE06", "program": "dft", "known_error": "In our tests of r²SCAN on 200 measured infrared and Raman lines of 41 crystals, half of the frequencies were within 1.6% and nine in ten within 7%, soft ones worst, but no intensity was compared with a measurement; none of those tests was on a magnet."}, "notes": ["In our tests HSE06's electronic permittivity was 5% below the measured one in MnO, and 7 to 25% below PBEsol+U's in four oxides.", "By symmetry, the optical modes are 4A1g + 5Eg, seen in Raman spectra alone; 6A2u + 8Eu, seen in infrared spectra alone; and 2A1u + A2g, seen in neither.", "Only a few kinds of bond are examined in naming a mode's motion, so it may also stretch others.", "The lines are at their harmonic, transverse frequencies. Stability away from Γ wasn't calculated. Intensities are areas, averaged over directions and for a mole of the formula as it's written. A relative one has the largest as 100, and is null where symmetry forbids the line. Brackets give the direction of the field that is absorbed. Only the main shares of the kinetic energy are given.", "The remaining notes are on the crystal's structure and ground state.", "r²SCAN can choose the wrong magnetic order, or give one to a crystal that really has none."], "caution": "Some of these results are doubtful; see the notes after them.", "structure": {"cell": {"a": 7.609, "c": 18.368}, "sites": [["Mg", "6c", 0, 0, 0.3759], ["In", "9d", 0.5, 0, 0.5], ["Ti", "3a", 0, 0, 0], ["S", "6c", 0, 0, 0.2423], ["S", "18h", 0.1546, 0.8454, 0.0815]], "relaxed_in": "r²SCAN", "starting_structure": "a calculated one from the Materials Project"}, "values": {"infrared_active_lines": 14, "strongest_line_cm-1": 213, "its_intensity_km_per_mol": 1809, "total_intensity_km_per_mol": 6575, "highest_polar_longitudinal_frequency_cm-1": 392, "lines": [{"frequency_cm-1": 53, "symmetry": "A1u", "relative_intensity": null, "raman_active": false, "kinetic_energy": "In 89%"}, {"frequency_cm-1": 67, "symmetry": "Eu (⊥ c)", "relative_intensity": 0, "raman_active": false, "kinetic_energy": "In 83%"}, {"frequency_cm-1": 96, "symmetry": "Eu (⊥ c)", "relative_intensity": 0, "raman_active": false, "kinetic_energy": "In 51%, S 22%, Mg 17%"}, {"frequency_cm-1": 100, "symmetry": "Eu (⊥ c)", "relative_intensity": 1, "raman_active": false, "kinetic_energy": "In 58%, Ti 30%"}, {"frequency_cm-1": 114, "symmetry": "A2u (∥ c)", "relative_intensity": 0, "raman_active": false, "kinetic_energy": "In 37%, S 26%, Ti 20%"}, {"frequency_cm-1": 146, "symmetry": "Eg", "relative_intensity": null, "raman_active": true, "kinetic_energy": "S 85%, Mg 15%"}, {"frequency_cm-1": 167, "symmetry": "A2g", "relative_intensity": null, "raman_active": false, "kinetic_energy": "S 100%"}, {"frequency_cm-1": 176, "symmetry": "Eg", "relative_intensity": null, "raman_active": true, "kinetic_energy": "S 82%, Mg 18%"}, {"frequency_cm-1": 181, "symmetry": "A1g", "relative_intensity": null, "raman_active": true, "kinetic_energy": "S 54%, Mg 46%"}, {"frequency_cm-1": 189, "symmetry": "Eg", "relative_intensity": null, "raman_active": true, "kinetic_energy": "S 84%, Mg 16%"}, {"frequency_cm-1": 192, "symmetry": "A2u (∥ c)", "relative_intensity": 40, "raman_active": false, "kinetic_energy": "In 54%, S 42%"}, {"frequency_cm-1": 213, "symmetry": "Eu (⊥ c)", "relative_intensity": 100, "raman_active": false, "kinetic_energy": "S 71%, In 19%"}, {"frequency_cm-1": 222, "symmetry": "A1u", "relative_intensity": null, "raman_active": false, "kinetic_energy": "S 89%"}, {"frequency_cm-1": 224, "symmetry": "Eu (⊥ c)", "relative_intensity": 31, "raman_active": false, "kinetic_energy": "S 81%, In 18%"}, {"frequency_cm-1": 224, "symmetry": "A2u (∥ c)", "relative_intensity": 20, "raman_active": false, "kinetic_energy": "In 46%, S 20%, Mg 17%"}, {"frequency_cm-1": 267, "symmetry": "Eu (⊥ c)", "relative_intensity": 6, "raman_active": false, "kinetic_energy": "S 52%, Mg 22%"}, {"frequency_cm-1": 270, "symmetry": "A1g", "relative_intensity": null, "raman_active": true, "kinetic_energy": "S 84%, Mg 16%"}, {"frequency_cm-1": 271, "symmetry": "Eg", "relative_intensity": null, "raman_active": true, "kinetic_energy": "S 89%"}, {"frequency_cm-1": 272, "symmetry": "A2u (∥ c)", "relative_intensity": 43, "raman_active": false, "kinetic_energy": "Ti 47%, Mg 28%, S 17%", "motion": "stretches Ti–S"}, {"frequency_cm-1": 283, "symmetry": "Eu (⊥ c)", "relative_intensity": 2, "raman_active": false, "kinetic_energy": "S 47%, Ti 28%, Mg 18%", "motion": "stretches Ti–S"}, {"frequency_cm-1": 331, "symmetry": "A2u (∥ c)", "relative_intensity": 16, "raman_active": false, "kinetic_energy": "S 70%, Mg 22%", "motion": "stretches Mg–S"}, {"frequency_cm-1": 333, "symmetry": "A1g", "relative_intensity": null, "raman_active": true, "kinetic_energy": "S 66%, Mg 34%", "motion": "stretches Mg–S"}, {"frequency_cm-1": 338, "symmetry": "Eg", "relative_intensity": null, "raman_active": true, "kinetic_energy": "S 61%, Mg 39%", "motion": "stretches Mg–S"}, {"frequency_cm-1": 339, "symmetry": "Eu (⊥ c)", "relative_intensity": 94, "raman_active": false, "kinetic_energy": "S 63%, Mg 30%", "motion": "stretches Mg–S"}, {"frequency_cm-1": 352, "symmetry": "A2u (∥ c)", "relative_intensity": 11, "raman_active": false, "kinetic_energy": "S 87%", "motion": "stretches Mg–S"}, {"frequency_cm-1": 357, "symmetry": "A1g", "relative_intensity": null, "raman_active": true, "kinetic_energy": "S 96%"}]}, "ground_state": {"method": "r²SCAN", "program": "dft", "energy_above_hull_meV_per_atom": 33, "magnetic_order": "ferromagnetic", "kind_of_order_is_decided_in_this_method": false}, "notes_on_the_results": {"notes": ["The second strongest line, at 339 cm⁻¹, is 94% as strong as the strongest, so a small error could make them change places.", "The Born charges, as means over directions and each element's atoms, are 2.32 for Mg, 3.36 for In, 3.19 for Ti and −2.24 for S. A line's dipole needn't follow from the mean Born charges, since their principal values run from 2.38 to 4.76 for In and from 2.64 to 4.28 for Ti.", "The remaining notes are on the crystal's structure and ground state.", "The magnetic order is undecided, since the lowest states are too close to rank with confidence.", "The gap depends on the order: in r²SCAN and on the same k-points, another state, with opposed spins and no net moment, has a gap that is 0.06 eV wider.", "Without a U, the gap in r²SCAN of a compound with moments on an open d shell can be several times too narrow."]}, "run_times": {"this_property": ["r²SCAN finite-difference Γ-point phonons with their ground state (14 atoms, 5×5×5 k-mesh, spin-polarised): 7.0 min on 16 vCPUs (Intel Xeon).", "r²SCAN single point with Berry-phase polarisation (14 atoms, 5×5×5 k-mesh, spin-polarised): 21 s on 4 vCPUs (Intel Xeon).", "r²SCAN single point with Berry-phase polarisation, 11 runs (14 atoms, 5×5×5 k-mesh, spin-polarised): 15 to 76 s each on 16 vCPUs, summing to 6.5 min.", "HSE06 single point (14 atoms, 3×3×3 k-mesh, spin-polarised): 40 s on 16 vCPUs (Intel Xeon).", "HSE06 DFPT permittivity and Born charges with their ground state (14 atoms, 3×3×3 k-mesh, further k-points of its own for the field's response, spin-polarised): 9.2 min on 32 vCPUs (Intel Xeon).", "Together these used 8.7 vCPU-hours."]}}